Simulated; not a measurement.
{"formula": "Mg3Ag4Al", "space_group": "R-3m", "property": "orbital make-up of the electronic states", "method": {"name": "r²SCAN, with Löwdin's projections of the states", "program": "our DFT code", "known_error": "In our tests on 61 crystals, our DFT code and VASP agreed within 0.05 eV on a centre and 1 point on a share nine times in ten, but another choice of orbitals often changes a share by 10 to 60% of itself, and typically moves a centre by 0.1 eV, or by 0.3 for an early metal's d and 0.7 for a metal's p."}, "notes": ["Our DFT code projects the states on free atoms' orbitals, made orthogonal by Löwdin's method, and our own script averages over energy, so counts and shares are approximate.", "A shell's centre is the mean energy of the middle 80% of its filled states, over all its element's atoms, and its marks are the means around their 10% and 90% points. Its count includes its share of the bonds, so a formally empty shell has one too.", "Energies are from the Fermi level, and states are counted down to −12 eV, or −17 for Al 3p. A shell may have gaps between its marks, so its centre is a mean and needn't be a level. Weight in a distant band can pull a mark far out, and the centre too.", "Densities of states are of both spins, and are converged to about 5%, except beside narrow peaks and in dips. Those at the Fermi level are averaged over about 0.1 eV, so beside a steep edge they take in its tail."], "caution": "Some of these results are doubtful; see the notes after them.", "values": {"filled_shells": {"Ag 4d": {"electrons_per_atom": 9.8, "centre_eV": -5.63, "lower_mark_eV": -6.4, "upper_mark_eV": -4.8}, "Al 3p": {"electrons_per_atom": 3.2, "centre_eV": -3.22, "lower_mark_eV": -6.6, "upper_mark_eV": -0.7}}, "states_at_the_fermi_level_per_eV_per_atom": 0.23, "mean_states_per_eV_per_atom_in_ranges_from_the_fermi_level": {"−1.5 to 0 eV": 0.27, "−0.3 to 0 eV": 0.25, "0 to 0.3 eV": 0.23, "0 to 1.5 eV": 0.23}, "shares_at_the_fermi_level_percent": {"Al 3p": 20, "Ag 4d": 6, "the rest": 73}, "states_at_the_fermi_level_per_eV_per_atom_of_its_element": {"Ag 4d": 0.029, "Al 3p": 0.38}}, "structure": {"cell": {"a": 4.614, "c": 22.659}, "sites": [["Mg", "3a", 0, 0, 0], ["Mg", "6c", 0, 0, 0.2504], ["Ag", "6c", 0, 0, 0.1273], ["Ag", "6c", 0, 0, 0.3779], ["Al", "3b", 0, 0, 0.5]], "relaxed_in": "r²SCAN", "starting_structure": "a calculated one, made by putting other elements into a structure from the Materials Project or the Crystallography Open Database and relaxing it with the learned potential PET-OMat"}, "ground_state": {"method": "r²SCAN", "program": "our DFT code", "energy_above_hull_meV_per_atom": 3, "magnetic_order": "none"}, "notes_on_the_results": {"notes": ["Within 1.5 eV of the Fermi level the density of states, per eV and atom and averaged over about 0.1 eV, is highest (0.33) at −1.40 eV. Within 1.5 eV of the Fermi level it is lowest (0.20) at +0.85 eV.", "The rest of the states lies in shells that aren't named, such as most elements' outer s, or in no orbital, as between the atoms. At the Fermi level it is so large that the named shells are a poor description. Most metals' empty p shells aren't projected on, so their neighbours' counts and shares take in part of that weight."]}, "run_times": {"this_property": ["Our DFT code, r²SCAN single point with density of states (8 atoms, 9×9×9 k-mesh, 17×17×17 k-mesh for the density of states): 26 s on 16 vCPUs (AMD EPYC)."]}}